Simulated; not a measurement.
{"formula": "Co2NbS3", "space_group": "P2_1/m", "property": "magnetic ground state among collinear orders", "method": {"name": "r²SCAN+rVV10", "program": "dft", "known_error": "On metals of V to Ni other than oxides and halides in our tests, it told rightly whether a magnet has a net moment or is an antiferromagnet in 82 of 96, made strong magnets' net moments 14% too large on average, and gave moments to 13 of 22 that have no magnetic order. Its competing phases and elements may have used any of our builds. Put on one zero, their energies agreed within 0.13 meV per atom in nine of ten, but about one magnetic run in fifty ended in another state."}, "notes": ["The moments are spins alone, and a site's is that within a sphere whose radius is about 0.4 of its atom's shortest bond.", "A label such as Co1 counts that element's sites, in the structure's order.", "Plain r²SCAN's moments in the antiferromagnetic metals that we tested were about right where the measured ones are large, but 1 to 2 μB too high where those are about 2 μB or less. Plain r²SCAN also gives moments, small or large, to many metals that have no magnetic order.", "r²SCAN puts the magnetic metals Cr, Fe and Co too low in energy beside many of their compounds, so this crystal's energy above the hull may be too high."], "caution": "Some of these results are doubtful; see the notes after them.", "values": {"magnetic_order": "antiferromagnetic", "kind_of_order_is_decided_in_this_method": true, "net_moment_μB_per_formula_unit": 0.0, "site_moments_μB": {"Co1": [1.27, -1.27], "Co2": [1.73, -1.73], "Nb": [0.14, -0.14], "S1": [0.03, -0.03], "S2": [0.08, -0.08]}, "list_of_orders": [{"order": "the ground state's order (spins opposed in none of the Co1–Co1 pairs at 2.43 Å, all of the Co2–Co2 pairs at 2.64 Å, all of the Co1–Co2 pairs at 3.94 Å, all at 5.27 Å and none at 5.30 Å)", "energy_meV_per_magnetic_atom": -20}, {"order": "spins opposed in none of the Co1–Co1 pairs at 2.43 Å, all of the Co2–Co2 pairs at 2.64 Å, all of the Co1–Co2 pairs at 3.94 Å, all at 5.27 Å and all at 5.30 Å", "energy_meV_per_magnetic_atom": -18.8}, {"order": "spins opposed in none of the Co1–Co1 pairs at 2.43 Å, all of the Co2–Co2 pairs at 2.64 Å, half of the Co1–Co2 pairs at 3.94 Å, half at 5.27 Å and half at 5.30 Å", "energy_meV_per_magnetic_atom": -16.4}, {"order": "parallel spins on Co1 and Co2 with Nb opposed", "energy_meV_per_magnetic_atom": 0}, {"order": "spins opposed in all of the Co1–Co1 pairs at 2.43 Å, all of the Co2–Co2 pairs at 2.64 Å, all of the Co1–Co2 pairs at 3.94 Å, all at 5.27 Å and all at 5.30 Å", "energy_meV_per_magnetic_atom": 82}]}, "structure": {"cell": {"a": 6.58, "b": 3.509, "c": 9.252, "beta": 99.36}, "sites": [["Co", "2e", 0.0575, 0.25, 0.4253], ["Co", "2e", 0.6239, 0.25, 0.0806], ["Nb", "2e", 0.2107, 0.25, 0.702], ["S", "2e", 0.5539, 0.25, 0.8317], ["S", "2e", 0.7364, 0.25, 0.4945], ["S", "2e", 0.9654, 0.25, 0.1733]], "relaxed_in": "r²SCAN+rVV10", "starting_structure": "a guess, made by putting other elements into a known structure and scaling its cell"}, "ground_state": {"method": "r²SCAN+rVV10", "program": "dft", "energy_above_hull_meV_per_atom": 181}, "notes_on_the_results": {"notes": ["By their coarse meshes of k-points, the list's energies can be several meV off.", "Spins are parallel out to 2.43 Å, and opposed in all of the Co2–Co2 pairs at 2.68 Å and in none of the Co1–Co1 pairs at 3.51 Å.", "This is the lowest state found from 37 collinear starts. The list's distances and energies, per Co, are from rougher runs with fewer k-points, on the structure relaxed from parallel spins. With the two compared states relaxed and with the full k-points, this state lies 26 meV per Co below the state whose large Co spins are parallel. The list leaves out further states, from −12.4 up.", "The ground state's bands, in r²SCAN+rVV10, touch or overlap only slightly, and that functional can close a real gap."]}}